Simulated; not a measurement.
{"formula": "KIn(TeO3)2", "space_group": "Pnma", "property": "the gap and the moments in a hybrid functional", "method": {"name": "a hybrid functional, starting from the crystal as relaxed in r²SCAN", "program": "dft", "settings": {"hybrid": "B3LYP"}, "run_in": "B3LYP", "as_run": ["The DFT code calculated the crystal as relaxed in r²SCAN, with no atom moved, in B3LYP, which has 20% exact exchange at every range, with parameters fitted to molecules."], "in_general": "Bands and any moments are made self-consistent in the hybrid from the ground state's magnetic order, with atoms held and without spin–orbit coupling. The less a crystal screens, the more exact exchange it needs. In our tests against 125 nonmagnetic solids' measured gaps, HSE06 was mostly nearer where PBE0 gave under 5 eV, which averaged 0.5 too wide. PBE0 was nearer above. Beyond 6.5 eV both fell short. The DFT code gives the levels and the moments, and our own scripts find the band edges among them."}, "notes": ["The DFT code calculated the crystal as relaxed in r²SCAN, with no atom moved, in B3LYP, which has 20% exact exchange at every range, with parameters fitted to molecules."], "values": {"band_gap_by_B3LYP_in_eV": 4.55}, "structure": {"cell": {"a": 13.387, "b": 5.852, "c": 8.313}, "sites": [["K", "4c", 0.129, 0.25, 0.0024], ["In", "4c", 0.4064, 0.25, 0.7891], ["Te", "4c", 0.1978, 0.25, 0.5122], ["Te", "4c", 0.4255, 0.25, 0.2137], ["O", "4c", 0.3363, 0.25, 0.5531], ["O", "4c", 0.4878, 0.25, 0.012], ["O", "8d", 0.0051, 0.5078, 0.8064], ["O", "8d", 0.2023, 0.005, 0.3676]], "relaxed_in": "r²SCAN", "starting_structure": "a measured one from the Crystallography Open Database"}, "notes_on_the_results": {"notes": ["Band gap (B3LYP): 4.55 eV, direct, at Γ. r²SCAN's own gap is 3.35 eV, and direct."]}, "run_times": {"this_calculation": ["B3LYP single point with band energies (40 atoms, 18 k-points, bands at 6 k-points): 97 s on 32 vCPUs (AMD EPYC)."]}}